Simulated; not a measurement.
{"formula": "SrCaZn", "space_group": "I4mm", "property": "plasma frequency and Fermi velocity", "method": {"name": "r²SCAN", "program": "The DFT code and BoltzTraP2 26.3.1", "known_error": "In our tests on 28 metals, its plasma frequencies missed the measured ones by 13% in the median and were mostly too high, most of all in the magnets Fe and FeSn, at 1.7 and 2.6 times the measured."}, "notes": ["BoltzTraP2 interpolated the bands from 210 irreducible k-points. The sums over the Fermi surface are at 300 K, without spin–orbit coupling. The plasma frequency is Drude's, unscreened. All electrons are taken to have one mean free path λ, which isn't calculated. Correlations that make electrons heavier are left out.", "These are the figures of the magnetic order that is given, and can change much with that order."], "values": {"plasma_frequency_eV": 3.72, "rms_fermi_velocity_1e5_m_per_s": 5.34, "resistivity_times_mean_free_path_1e-16_ohm_m2": 22.1, "lowest_plasma_frequency_eV": 3.56, "highest_plasma_frequency_eV": 3.8, "resistivity_times_mean_free_path_along_best_axis_1e-16_ohm_m2": 20.4, "resistivity_times_mean_free_path_along_worst_axis_1e-16_ohm_m2": 26.3, "spin_polarisation_of_current_percent": 4}, "structure": {"cell": {"a": 3.836, "c": 13.757}, "sites": [["Sr", "2a", 0, 0, 0], ["Ca", "2a", 0, 0, 0.2629], ["Zn", "2a", 0, 0, 0.643]], "relaxed_in": "r²SCAN", "starting_structure": "a calculated one from the Open Quantum Materials Database"}, "ground_state": {"method": "r²SCAN", "program": "dft", "energy_above_hull_meV_per_atom": null, "magnetic_order": "ferrimagnetic"}, "notes_on_the_results": {"notes": ["The plasma frequency is 3.80 eV in the ab plane and 3.56 along c, with a root mean square of 3.72.", "The resistivity times λ is 20.4 × 10⁻¹⁶ Ω m² in the ab plane and 26.3 along c, with a harmonic mean of 22.1.", "The mean plasma frequency is 2.68 eV for the spin of the positive moments and 2.58 eV for the spin of the negative moments, which add in squares. In these sums the two spins have 0.42 and 0.21 states per eV and atom, with root-mean-square velocities of 4.70 and 6.43 × 10⁵ m/s. With one relaxation time, the current's spin polarisation is 4%, in favour of the spin of the positive moments.", "The remaining notes are on the crystal's structure and ground state.", "The spin density's absolute value adds up to 0.42 μB per formula unit, and the moments within atomic spheres, without their signs, to 0.05. Before it's relaxed, this state lies 1.4 meV per atom below the one without spin, and 1.6 on a finer k-mesh. DFT often gives a metal weak moments that the real one lacks, so this one's may not be real.", "The energy above the hull has no value, since the competing phases weren't searched for spins that no one atom holds, which could lower them too."]}, "run_times": {"this_property": ["r²SCAN single point with band energies, 3 runs (3 atoms, 2,304 k-points, spin-polarised): from 88 s (bands at 87 k-points) to 2.0 min (bands at 320 k-points) on 4 vCPUs (Intel Xeon), summing to 5.1 min.", "BoltzTraP2, band interpolation and Boltzmann transport, 2 runs (3 atoms): 18 s (6 bands, 87 irreducible k-points) and 25 s (8 bands, 210 irreducible k-points) on 4 vCPUs (AMD EPYC).", "Together these used 23 vCPU-minutes."]}}